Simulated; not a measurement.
{"formula": "BaAgAu4In2", "space_group": "R-3m", "property": "plasma frequency and Fermi velocity", "method": {"name": "r²SCAN", "program": "The DFT code and BoltzTraP2 26.3.1", "known_error": "In our tests on 28 metals, its plasma frequencies missed the measured ones by 13% in the median and were mostly too high, most of all in the magnets Fe and FeSn, at 1.7 and 2.6 times the measured."}, "notes": ["BoltzTraP2 interpolated the bands from 319 irreducible k-points. The sums over the Fermi surface are at 300 K, without spin–orbit coupling. The plasma frequency is Drude's, unscreened. All electrons are taken to have one mean free path λ, which isn't calculated. Correlations that make electrons heavier are left out."], "structure": {"cell": {"a": 4.677, "c": 29.505}, "sites": [["Ba", "3a", 0, 0, 0], ["Ag", "3b", 0, 0, 0.5], ["Au", "6c", 0, 0, 0.1368], ["Au", "6c", 0, 0, 0.4033], ["In", "6c", 0, 0, 0.2365]], "relaxed_in": "r²SCAN", "starting_structure": "a calculated one from the Alexandria database"}, "values": {"plasma_frequency_eV": 5.14, "rms_fermi_velocity_1e5_m_per_s": 7.28, "resistivity_times_mean_free_path_1e-16_ohm_m2": 15.4, "lowest_plasma_frequency_eV": 2.19, "highest_plasma_frequency_eV": 6.1, "resistivity_times_mean_free_path_along_best_axis_1e-16_ohm_m2": 11.3, "resistivity_times_mean_free_path_along_worst_axis_1e-16_ohm_m2": 57.3}, "ground_state": {"method": "r²SCAN", "program": "dft", "energy_above_hull_meV_per_atom": 79, "magnetic_order": "none"}, "notes_on_the_results": {"notes": ["The plasma frequency is 6.10 eV in the ab plane and 2.19 along c, with a root mean square of 5.14. On their own k-mesh, these sums have 0.44 states per eV and atom at the Fermi level.", "The resistivity times λ is 11.3 × 10⁻¹⁶ Ω m² in the ab plane and 57.3 along c, with a harmonic mean of 15.4."]}, "run_times": {"this_property": ["r²SCAN single point with band energies (8 atoms, 338 k-points, bands at 50 k-points): 18 s on 4 vCPUs (AMD EPYC).", "r²SCAN single point with band energies, 4 runs (8 atoms, 338 k-points): from 12 s (bands at 144 k-points) to 23 s (bands at 320 k-points) on 16 vCPUs (AMD EPYC), summing to 74 s.", "BoltzTraP2, band interpolation and Boltzmann transport, 3 runs (8 atoms, 6 bands): from 7 s (50 irreducible k-points) to 12 s (319 irreducible k-points) on 4 vCPUs (AMD EPYC), summing to 26 s.", "Together these used 23 vCPU-minutes."]}}